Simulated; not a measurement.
{"formula": "Ag2HgSeBr2", "space_group": "Cmc2_1", "property": "band gap", "method": {"name": "HSE06, without phonons or spin–orbit coupling, but for the values that name the coupling", "program": "dft", "known_error": "In our tests on 80 compounds of Cu or Ag, HSE06 missed the measured gap by 0.35 eV on average, and was usually too narrow."}, "notes": ["HSE06's band edges were sought on its k-mesh, at points where the ground state's bands lie at or near their edges, and where its own levels pointed to a narrower gap. So a place that symmetry doesn't fix is usually taken from those bands, and is only rough.", "The change that spin–orbit coupling makes to the gap is from HSE06 made self-consistent with it.", "Coordinates of k are in the reciprocal axes of the conventional cell."], "caution": "The crystal's structure or ground state is in some doubt; see the notes after the results.", "values": {"band_gap_eV": 2.1, "gap_type": "indirect", "valence_top_at": "near k = (0, 0.58, 0)", "conduction_bottom_at": "Γ", "least_direct_gap_eV": 2.46, "least_direct_gap_at": "near k = (0.13, 0, 0)", "band_gap_with_spin_orbit_eV": 2.06, "least_direct_gap_with_spin_orbit_eV": 2.41}, "structure": {"cell": {"a": 15.195, "b": 6.411, "c": 6.526}, "sites": [["Ag", "8b", 0.1645, 0.1169, 0], ["Hg", "4a", 0, 0.4866, 0.3747], ["Se", "4a", 0, 0.2039, 0.1109], ["Br", "8b", 0.1694, 0.2931, 0.612]], "relaxed_in": "r²SCAN+rVV10", "starting_structure": "a calculated one, made by putting other elements into a structure from the Materials Project or the Crystallography Open Database and relaxing it with the learned potential PET-OMat"}, "ground_state": {"method": "r²SCAN+rVV10", "program": "dft", "energy_above_hull_meV_per_atom": 24, "band_gap_eV": 1.36, "band_gap_with_spin_orbit_eV": 1.33, "magnetic_order": "none"}, "notes_on_the_results": {"notes": ["The remaining notes are on the crystal's structure and ground state.", "The crystal's relaxation moved far from the starting structure."]}, "run_times": {"this_property": ["HSE06 single point with band energies, 2 runs (12 atoms, bands at 2 k-points): 18 s (3×3×3 k-mesh) and 22 s (48 k-points) on 16 vCPUs (AMD EPYC).", "HSE06+SOC single point with band energies (12 atoms, 3×3×3 k-mesh, bands at 2 k-points): 2.1 min on 32 vCPUs (Intel Xeon).", "Together these used 79 vCPU-minutes."]}}